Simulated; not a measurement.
{"formula": "La7Os4C9", "space_group": "C2/m", "property": "Mössbauer parameters", "of": {"nucleus": "189Os"}, "method": {"name": "r²SCAN", "program": "dft", "known_error": "These runs use's own PAW data, which differ from the ground state's."}, "notes": ["The parameters are for atoms at rest. Velocities are for the γ ray of 36.2 keV. The coupling is eQVzz, for the ground level's tabulated quadrupole moment Q of +860 mb (Stone, IAEA, INDC(NDS)-0833, 2021). A site's number counts its element's sites in the structure's order.", "The isomer shift is against a source of ¹⁸⁹Ir, from the density at the nucleus by a straight line that is fitted to the measured shifts of 5 sites. So few sites, none of them in an alloy, make the known error itself unsure, and three of them are complex ions, which we calculated in salts of our own choice. We haven't compared this nucleus's calculated couplings with measured ones.", "Spin–orbit coupling is left out, which can move the gradients at and beside Os. In our tests it moved some heavy elements' by next to nothing, and Bi's in Bi₂Se₃ by over half."], "structure": {"cell": {"a": 12.02, "b": 5.44, "c": 11.977, "beta": 110.8}, "sites": [["La", "2a", 0, 0, 0], ["La", "4i", 0.1397, 0, 0.6174], ["La", "4i", 0.1447, 0, 0.3208], ["La", "4i", 0.3725, 0, 0.1561], ["Os", "4i", 0.3589, 0, 0.8588], ["Os", "4i", 0.4348, 0, 0.5721], ["C", "2b", 0, 0.5, 0], ["C", "4i", 0.0809, 0, 0.8208], ["C", "4i", 0.1982, 0, 0.8554], ["C", "4i", 0.3865, 0, 0.7101], ["C", "4i", 0.3931, 0, 0.3888]], "relaxed_in": "r²SCAN", "starting_structure": "a calculated one from the Materials Project"}, "values": {"sites": {"Os1": {"isomer_shift_mm_per_s": -1.3, "quadrupole_coupling_mm_per_s": 31.37, "Vzz_1e21_V_per_m2": 44.0, "asymmetry": 0.49, "Vzz_axis": "along b"}, "Os2": {"isomer_shift_mm_per_s": -1.15, "quadrupole_coupling_mm_per_s": -35.16, "Vzz_1e21_V_per_m2": -49.4, "asymmetry": 0.79, "Vzz_axis": "towards a neighbouring C"}}, "mean_isomer_shift_mm_per_s": -1.23}, "ground_state": {"method": "r²SCAN", "program": "dft", "energy_above_hull_meV_per_atom": 0, "magnetic_order": "none"}, "notes_on_the_results": {"notes": ["By Löwdin's projections in the DFT code, Os1's d orbitals hold 6.68 electrons, and dxy + dx²−y² − (dxz + dyz)/2 − dz² is −0.43, with z along the axis of Vzz; Os2's d orbitals hold 6.72 electrons, and dxy + dx²−y² − (dxz + dyz)/2 − dz² is +0.25, with z along the axis of Vzz. These counts move charge from anions to cations, so they compare only between sites with like neighbours, and to about 0.03 electron. A positive imbalance makes Vzz more positive, but uneven p orbitals, which aren't counted, often outweigh it."]}, "run_times": {"this_property": ["r²SCAN single point with electric field gradients (20 atoms, 576 k-points): 56 s on 16 vCPUs (Intel Xeon).", "r²SCAN single point with electric field gradients on a coarser k-mesh as a check (20 atoms, 240 k-points): 2.5 min on 4 vCPUs (Intel Xeon).", "r²SCAN single point (20 atoms, 240 k-points): 29 s on 16 vCPUs (AMD EPYC).", "Together these used 33 vCPU-minutes."]}}